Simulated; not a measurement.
{"formula": "CrTiS4", "space_group": "P2/m", "property": "one free layer's structure and bands, and the energy to peel it off the crystal", "method": {"name": "r²SCAN+rVV10", "program": "dft", "known_error": "Layers with moments or a Hubbard U are all but untested against measurement, and in our tests of r²SCAN+rVV10 on others its exfoliation energies lay within the wide scatter of measurements for three crystals and 35% under the one measurement for a fourth, and of gapless layers only graphene has been compared, whose work function it put 0.3 eV too low."}, "notes": ["The layer's values leave out spin–orbit coupling.", "The free layer keeps the order of spins that it has within the crystal, and no other was tried.", "r²SCAN can give a metal moments that the real one lacks, so the layer's may be false, and so may the bands that it has with them.", "The shortest contact between the crystal's layers is S–S.", "The layer was relaxed with about 14 Å of vacuum between its images, keeping its symmetry, and wasn't tested for distortions or unstable vibrations. Its cell is converged to about 0.3% by its stress, with any steps made between relaxations in fixed cells.", "The space group and the ground state are the bulk crystal's, as are the sizes of the errors in the later notes, though their warnings about the method hold for the layer too.", "The remaining notes are on the crystal's structure and ground state.", "Without a U, r²SCAN+rVV10 can turn an insulating sulfide or selenide with moments into a metal, as r²SCAN did GaV₄S₈ in our tests, though most such metals had no gap in HSE06 either.", "r²SCAN+rVV10 can give a metal moments that are too large, or that the real one lacks, and can choose the wrong order."], "caution": "Some of these results are doubtful; see the notes after them.", "values": {"exfoliation_energy_meV_per_Å2": 19.6, "exfoliation_energy_meV_per_atom": 63, "exfoliation_energy_from_a_better_stacking_meV_per_Å2": 22.9, "layer_band_gap_eV": 0.0, "layer_states_at_fermi_level_per_eV_per_atom": 0.32, "layer_work_function_eV": 6.43, "layer_magnetic_order": "ferromagnetic", "layer_net_moment_μB_per_formula_unit": 2.17, "layer_thickness_between_outermost_nuclei_Å": 2.87, "layer_strain_when_freed_percent": -0.2, "layer_spacing_in_the_crystal_Å": 5.92, "shortest_contact_between_layers_Å": 3.59}, "structure": {"free_layer": {"layer_group_in_its_standard_setting": "p2/m11", "cell": {"a": 3.364, "b": 5.673, "gamma": 90.0}, "columns": ["element", "x", "y", "height_Å", "moment_within_its_sphere_μB"], "atoms": [["Cr", 0.0, 0.0, 0.0, 2.35], ["Ti", 0.5, 0.5, 0.0, 0.07], ["S", 0.0, 0.3312, -1.437, -0.1], ["S", 0.5, 0.8418, -1.401, -0.11], ["S", 0.5, 0.1582, 1.401, -0.11], ["S", 0.0, 0.6688, 1.437, -0.1]], "relaxed_in": "r²SCAN+rVV10"}, "bulk_crystal": {"cell": {"a": 5.684, "b": 3.372, "c": 6.213, "beta": 107.73}, "sites": [["Cr", "1a", 0, 0, 0], ["Ti", "1e", 0.5, 0.5, 0], ["S", "2m", 0.2511, 0, 0.7582], ["S", "2n", 0.237, 0.5, 0.2362]], "relaxed_in": "r²SCAN+rVV10", "starting_structure": "a calculated one from the Alexandria database"}}, "ground_state": {"method": "r²SCAN+rVV10", "program": "dft", "energy_above_hull_meV_per_atom": 90, "magnetic_order": "ferromagnetic"}, "notes_on_the_results": {"notes": ["By an estimate from runs of rigid layers, the crystal would gain 3.3 meV/Å² by sliding its layers to another stacking."]}, "run_times": {"this_property": ["r²SCAN+rVV10 single point, 11 runs (6 atoms, spin-polarised): from 12 s (170 k-points, cell with vacuum) to 2.1 min (1,870 k-points) on 16 vCPUs (Intel Xeon), summing to 7.7 min.", "r²SCAN+rVV10 relaxation in a fixed cell, 4 runs (6 atoms, 170 k-points, spin-polarised, cell with vacuum): from 17 s (3 steps) to 22 s (4 steps) on 16 vCPUs (Intel Xeon), summing to 78 s.", "r²SCAN+rVV10 single point with band energies (6 atoms, 170 k-points, bands at 212 k-points, spin-polarised, cell with vacuum): 20 s on 16 vCPUs (Intel Xeon).", "Together these used 2.5 vCPU-hours."]}}